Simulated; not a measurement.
{"formula": "Sr8Zn2Ga", "space_group": "C2/m", "property": "plasma frequency and Fermi velocity", "method": {"name": "r²SCAN", "program": "The DFT code and BoltzTraP2 26.3.1", "known_error": "In our tests on 28 metals, its plasma frequencies missed the measured ones by 13% in the median and were mostly too high, most of all in the magnets Fe and FeSn, at 1.7 and 2.6 times the measured."}, "notes": ["BoltzTraP2 interpolated the bands from 2731 irreducible k-points. The sums over the Fermi surface are at 300 K, without spin–orbit coupling. The plasma frequency is Drude's, unscreened. All electrons are taken to have one mean free path λ, which isn't calculated. Correlations that make electrons heavier are left out.", "These are the figures of the magnetic order that is given, and can change much with that order.", "The remaining notes are on the crystal's structure and ground state.", "r²SCAN can give a metal moments that are too large, or that the real one lacks, and can choose the wrong order."], "values": {"plasma_frequency_eV": 1.53, "rms_fermi_velocity_1e5_m_per_s": 2.55, "resistivity_times_mean_free_path_1e-16_ohm_m2": 58.6, "lowest_plasma_frequency_eV": 1.38, "highest_plasma_frequency_eV": 1.6, "resistivity_times_mean_free_path_along_best_axis_1e-16_ohm_m2": 54.4, "resistivity_times_mean_free_path_along_worst_axis_1e-16_ohm_m2": 67.1, "spin_polarisation_of_current_percent": -92}, "structure": {"cell": {"a": 20.482, "b": 5.702, "c": 7.814, "beta": 106.42}, "sites": [["Sr", "4i", 0.0909, 0, 0.4353], ["Sr", "4i", 0.1661, 0, 0.9698], ["Sr", "4i", 0.292, 0, 0.6742], ["Sr", "4i", 0.4647, 0, 0.1977], ["Zn", "4i", 0.3137, 0, 0.2821], ["Ga", "2a", 0, 0, 0]], "relaxed_in": "r²SCAN", "starting_structure": "a calculated one from the Alexandria database"}, "ground_state": {"method": "r²SCAN", "program": "dft", "energy_above_hull_meV_per_atom": 50, "magnetic_order": "ferromagnetic"}, "notes_on_the_results": {"notes": ["The plasma frequency is 1.60 eV along b, 1.59 at 14° from the normal to the bc plane and 1.38 at 14° from c, with a root mean square of 1.53.", "The resistivity times λ is 54.4 × 10⁻¹⁶ Ω m² along b, 55.9 at 13° from the normal to the bc plane and 67.1 at 13° from c, with a harmonic mean of 58.6.", "The mean plasma frequency is 0.31 eV for the majority spin and 1.49 eV for the minority spin, which add in squares. In these sums the two spins have 0.04 and 0.50 states per eV and atom, with root-mean-square velocities of 1.91 and 2.60 × 10⁵ m/s. With one relaxation time, the current's spin polarisation is 92%, in favour of the minority spin."]}, "run_times": {"this_property": ["r²SCAN single point with band energies, 11 runs (11 atoms, 200 k-points, spin-polarised): from 35 s (bands at 58 k-points) to 2.2 min (bands at 1,130 k-points) on 16 vCPUs (AMD EPYC), summing to 14 min.", "BoltzTraP2, band interpolation and Boltzmann transport, 5 runs (11 atoms, 15 bands): from 2 s (58 irreducible k-points) to 47 s (2,731 irreducible k-points) on 4 vCPUs (AMD EPYC), summing to 62 s.", "Together these used 3.9 vCPU-hours."]}}